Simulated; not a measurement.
{"material": "SnSb₂Te₄ on PtTe₂", "family": "stacked monolayers of unlike semiconductors", "design": {"first": "PtTe2", "second": "SnSb2Te4"}, "what": "The band offsets of one monolayer on another. The barrier for an electron is the second sheet's conduction edge less the first's, and for a hole the first's valence edge less the second's. Where a sheet's two faces are of different elements, the one named last faces the other sheet. A polar sheet's free structure may be given either way up. No sheet's stability was tested. Structures are Cartesian, in Å.", "method": "Each free sheet is relaxed in r²SCAN+rVV10 within its structure type, after a rough relaxation in PBEsol. Its band edges against the vacuum are HSE06's, with r²SCAN's shift by spin–orbit coupling. A slightly strained common cell, relaxed in r²SCAN+rVV10, adds the dipole that joining makes. It stands for a twisted or incommensurate stack, on which the spacing and binding depend. The sheets' mixing of states and screening of each other are left out, as are excitons, and an alloy is one ordered cell. All is in VASP, without spin polarisation.", "check_against_measurements": {"summary": "No barrier for electrons was scored against a measurement in this family. Five between dichalcogenides of Mo, W or Pt were missed by 0.07 eV on average (Baranowski 2017, Li 2021, Catanzaro 2023, Zhao 2024, Zhang 2025). The one that was found for another sheet, from MoS₂ into BN, is converted from two measurements for holes that disagree (Xing 2020, Huberich 2026), and the calculation is 1.3 eV under their mean. The barrier for holes failed its check, mostly through doubtful measurements that it missed by up to 2.8 eV, as from WSe₂ into SnS₂ (Zribi 2019). It was 0.4 to 0.5 eV too small into BN from three dichalcogenides (Ulstrup 2019, Sushko 2020, Magorrian 2022), and 0.4 too large from MoSe₂ into PbI₂ (Xiao 2020). From WS₂ into GaS it is 0.97 eV, against 0.58 for stoichiometric GaS and 0.92 for a sulphur-poor film (Lu 2021). The least change below is a guess from those misses. No binding energy was checked.", "properties": {"barrier for electrons": {"bar": "unchecked", "least_change_taken_as_resolved": "0.6 eV"}}, "failed": {"barrier for holes": "an error in a change of 1.12 eV, against a bar of 0.35 and 1.07 for predicting no change, mostly through three doubtful measurements among nine"}}, "caution": "Some of these results are doubtful; see the notes after them.", "first": {"name": "PtTe2", "formula": "PtTe2", "structure_type": "octahedra, like CdI₂", "edges_against_the_facing_vacuum_eV": {"r2SCAN": {"valence": -4.886, "conduction": -4.085}, "HSE06": {"valence": -4.987, "conduction": -3.945}, "HSE06_with_spin_orbit_shift": {"valence": -4.587, "conduction": -3.94}}, "edges_in_this_cell's_zone": ["Γ", "0.79 Å⁻¹ from Γ"], "gap_eV": 0.646, "least_direct_gap_eV": 1.376, "vacuum_rise_from_far_to_facing_side_eV": 0.0, "before_relaxing": {"symbols": ["Te", "Pt", "Te"], "cell": [[3.9182, 0.0, 0.0], [-1.9591, 3.393261, 0.0], [0.0, 0.0, 17.092035]], "positions": [[0.0, 2.262174, 7.0], [0.0, 0.0, 8.546017], [1.9591, 1.131087, 10.092035]]}, "relaxed": {"symbols": ["Te", "Pt", "Te"], "cell": [[3.96068, 0.0, 0.0], [-1.98034, 3.43005, 0.0], [0.0, 0.0, 16.809308]], "positions": [[-0.0, 2.2867, 7.0], [-0.0, 0.0, 8.404654], [1.98034, 1.14335, 9.809308]]}}, "second": {"name": "SnSb2Te4", "formula": "SnSb2Te4", "structure_type": "seven planes, like GeBi₂Te₄", "edges_against_the_facing_vacuum_eV": {"r2SCAN": {"valence": -5.018, "conduction": -4.162}, "HSE06": {"valence": -5.117, "conduction": -4.16}, "HSE06_with_spin_orbit_shift": {"valence": -5.003, "conduction": -4.419}}, "edges_in_this_cell's_zone": ["0.12 Å⁻¹ from Γ", "Γ"], "gap_eV": 0.585, "least_direct_gap_eV": 0.7, "vacuum_rise_from_far_to_facing_side_eV": 0.0, "before_relaxing": {"symbols": ["Sn", "Te", "Te", "Sb", "Sb", "Te", "Te"], "cell": [[4.36111, 0.0, 0.0], [-2.180555, 3.776832, 0.0], [0.0, 0.0, 25.060336]], "positions": [[0.0, 0.0, 12.530168], [0.0, 2.517888, 10.63714], [2.180555, 1.258944, 14.423196], [2.180555, 1.258944, 8.655442], [-0.0, 2.517888, 16.404894], [0.0, 0.0, 7.0], [0.0, 0.0, 18.060336]]}, "relaxed": {"symbols": ["Sn", "Te", "Te", "Sb", "Sb", "Te", "Te"], "cell": [[4.321106, 0.0, 0.0], [-2.160553, 3.742188, 0.0], [0.0, 0.0, 25.060537]], "positions": [[0.0, 0.0, 12.530268], [-0.0, 2.494792, 10.636823], [2.160553, 1.247396, 14.423714], [2.160553, 1.247396, 8.658553], [-0.0, 2.494792, 16.401983], [0.0, 0.0, 7.0], [0.0, 0.0, 18.060537]]}}, "alignment": "type II, with electrons in SnSb₂Te₄ and holes in PtTe₂, 0.18 eV apart", "barriers_from_first_into_second_eV": {"electron": -0.466, "hole": 0.404}, "stack": {"principal_strains": [[-0.0187, -0.0187], [0.0198, 0.0198]], "spacing_A": 3.618, "rigid_binding_meV_per_A2": 15.45, "rise_of_second_sheet_by_the_dipole_eV": 0.012, "before_relaxing": {"symbols": ["Te", "Pt", "Te", "Te", "Pt", "Te", "Te", "Pt", "Te", "Te", "Pt", "Te", "Te", "Pt", "Te", "Te", "Pt", "Te", "Te", "Pt", "Te", "Te", "Pt", "Te", "Te", "Pt", "Te", "Sn", "Te", "Te", "Sb", "Sb", "Te", "Te", "Sn", "Te", "Te", "Sb", "Sb", "Te", "Te", "Sn", "Te", "Te", "Sb", "Sb", "Te", "Te", "Sn", "Te", "Te", "Sb", "Sb", "Te", "Te", "Sn", "Te", "Te", "Sb", "Sb", "Te", "Te", "Sn", "Te", "Te", "Sb", "Sb", "Te", "Te", "Sn", "Te", "Te", "Sb", "Sb", "Te", "Te"], "cell": [[11.659473, 0.0, 0.0], [-5.829736, 10.0974, 0.0], [0.0, 0.0, 31.451845]], "positions": [[0.0, 2.243867, 7.0], [0.0, 0.0, 8.404654], [1.943245, 1.121933, 9.809308], [-1.943245, 5.609667, 7.0], [-1.943245, 3.3658, 8.404654], [0.0, 4.487733, 9.809308], [-3.886491, 8.975466, 7.0], [-3.886491, 6.7316, 8.404654], [-1.943245, 7.853533, 9.809308], [3.886491, 2.243867, 7.0], [3.886491, 0.0, 8.404654], [5.829736, 1.121933, 9.809308], [1.943246, 5.609667, 7.0], [1.943246, 3.3658, 8.404654], [3.886491, 4.487733, 9.809308], [0.0, 8.975466, 7.0], [0.0, 6.7316, 8.404654], [1.943246, 7.853533, 9.809308], [7.772982, 2.243867, 7.0], [7.772982, 0.0, 8.404654], [9.716227, 1.121933, 9.809308], [5.829736, 5.609667, 7.0], [5.829736, 3.3658, 8.404654], [7.772982, 4.487733, 9.809308], [3.886491, 8.975466, 7.0], [3.886491, 6.7316, 8.404654], [5.829736, 7.853533, 9.809308], [7.805375, 1.612486, 18.921577], [5.306917, 1.131657, 20.815022], [6.139736, 3.5358, 17.028131], [6.139736, 3.5358, 22.793292], [5.306917, 1.131657, 15.049862], [7.805375, 1.612486, 24.451845], [7.805375, 1.612486, 13.391308], [6.972556, 5.939943, 18.921577], [4.474097, 5.459114, 20.815022], [5.306917, 7.863257, 17.028131], [5.306917, 7.863257, 22.793292], [4.474097, 5.459114, 15.049862], [6.972556, 5.939943, 24.451845], [6.972556, 5.939943, 13.391308], [3.641278, 3.054971, 18.921577], [1.14282, 2.574143, 20.815022], [1.975639, 4.978286, 17.028131], [1.975639, 4.978286, 22.793292], [1.14282, 2.574143, 15.049862], [3.641278, 3.054971, 24.451845], [3.641278, 3.054971, 13.391308], [0.31, 0.17, 18.921577], [3.641278, 9.786571, 20.815022], [10.303834, 2.093314, 17.028131], [10.303834, 2.093314, 22.793292], [3.641278, 9.786571, 15.049862], [0.31, 0.17, 24.451845], [0.31, 0.17, 13.391308], [2.808459, 7.382428, 18.921577], [0.31, 6.9016, 20.815022], [1.14282, 9.305743, 17.028131], [1.14282, 9.305743, 22.793292], [0.31, 6.9016, 15.049862], [2.808459, 7.382428, 24.451845], [2.808459, 7.382428, 13.391308], [-0.522819, 4.497457, 18.921577], [8.638195, 4.016628, 20.815022], [-2.188458, 6.420771, 17.028131], [-2.188458, 6.420771, 22.793292], [8.638195, 4.016628, 15.049862], [-0.522819, 4.497457, 24.451845], [-0.522819, 4.497457, 13.391308], [-1.355639, 8.824914, 18.921577], [-3.854097, 8.344085, 20.815022], [2.808458, 0.650829, 17.028131], [2.808458, 0.650829, 22.793292], [-3.854097, 8.344085, 15.049862], [-1.355639, 8.824914, 24.451845], [-1.355639, 8.824914, 13.391308]]}, "relaxed": {"symbols": ["Te", "Pt", "Te", "Te", "Pt", "Te", "Te", "Pt", "Te", "Te", "Pt", "Te", "Te", "Pt", "Te", "Te", "Pt", "Te", "Te", "Pt", "Te", "Te", "Pt", "Te", "Te", "Pt", "Te", "Sn", "Te", "Te", "Sb", "Sb", "Te", "Te", "Sn", "Te", "Te", "Sb", "Sb", "Te", "Te", "Sn", "Te", "Te", "Sb", "Sb", "Te", "Te", "Sn", "Te", "Te", "Sb", "Sb", "Te", "Te", "Sn", "Te", "Te", "Sb", "Sb", "Te", "Te", "Sn", "Te", "Te", "Sb", "Sb", "Te", "Te", "Sn", "Te", "Te", "Sb", "Sb", "Te", "Te"], "cell": [[11.659473, 0.0, 0.0], [-5.829736, 10.0974, 0.0], [0.0, 0.0, 31.464531]], "positions": [[0.013408, 2.235114, 7.012212], [0.007518, 0.001487, 8.471377], [1.953773, 1.126541, 9.914031], [-1.964716, 5.599451, 7.003619], [-1.935765, 3.360868, 8.455467], [0.02279, 4.491398, 9.861671], [-3.888978, 8.966468, 7.021231], [7.75966, 6.719461, 8.461095], [-1.954178, 7.823242, 9.887781], [3.908432, 2.228278, 7.02186], [3.886945, -0.009151, 8.469994], [5.820858, 1.114549, 9.926216], [1.953172, 5.611242, 7.0], [1.96001, 3.364128, 8.445753], [3.881936, 4.512776, 9.90524], [0.00138, 8.993428, 7.010338], [-0.007043, 6.731158, 8.423735], [1.916018, 7.863756, 9.88028], [7.766762, 2.255927, 7.024412], [7.770432, 0.013495, 8.466084], [9.728359, 1.123325, 9.916206], [5.811008, 5.599665, 7.022681], [5.828744, 3.364518, 8.48273], [7.787295, 4.476428, 9.913747], [3.889179, 8.997622, 7.018462], [3.879158, 6.745065, 8.457685], [5.822255, 7.855569, 9.918824], [7.799483, 1.620672, 18.989345], [5.303755, 1.131991, 20.881294], [6.141498, 3.536433, 17.143466], [6.138055, 3.537467, 22.842428], [5.307034, 1.131801, 15.144207], [7.803653, 1.611853, 24.462407], [7.798781, 1.616062, 13.49917], [6.965327, 5.926625, 18.991093], [4.477101, 5.462509, 20.88142], [5.312358, 7.862754, 17.095393], [5.306839, 7.867333, 22.836256], [4.478423, 5.465121, 15.151452], [6.973362, 5.938375, 24.462323], [6.971433, 5.954259, 13.507468], [3.651189, 3.053028, 18.987351], [1.139516, 2.573562, 20.881325], [1.974482, 4.979604, 17.097902], [1.976497, 4.976813, 22.843516], [1.150461, 2.557782, 15.157833], [3.642003, 3.05688, 24.461438], [3.639839, 3.026603, 13.51122], [0.310859, 0.171337, 18.999371], [3.642447, 9.782256, 20.882738], [10.301115, 2.086611, 17.105124], [10.306976, 2.091927, 22.840669], [3.652027, 9.794904, 15.140073], [0.310634, 0.170788, 24.464531], [0.294686, 0.164144, 13.500921], [2.805545, 7.388811, 18.996106], [0.309236, 6.901617, 20.87523], [1.143716, 9.299557, 17.114066], [1.146611, 9.307483, 22.843815], [0.308322, 6.907562, 15.181578], [2.806776, 7.382495, 24.461702], [2.848934, 7.357096, 13.536698], [-0.521232, 4.496293, 18.996732], [8.641702, 4.015332, 20.88007], [-2.184668, 6.425704, 17.097139], [-2.192799, 6.423053, 22.842259], [8.629903, 4.013257, 15.157451], [-0.521865, 4.497047, 24.460462], [-0.560214, 4.496527, 13.564179], [-1.352051, 8.828428, 18.993661], [-3.854559, 8.346229, 20.884619], [2.800322, 0.65594, 17.109242], [2.806134, 0.646188, 22.837613], [-3.86689, 8.343832, 15.140005], [-1.355893, 8.824856, 24.461669], [-1.335022, 8.866379, 13.527995]]}}, "notes_on_the_results": {"warnings": ["One barrier is too near zero for this method to settle the type of alignment."]}, "run_times": ["r²SCAN+rVV10 relaxation of a free sheet in VASP, on 8×8 k-points, 2 runs (3 to 7 atoms): 242 to 630 s each on 16 vCPUs (AMD EPYC).", "r²SCAN and HSE06 bands of a free sheet in VASP, on 12×12 k-points, 2 runs (3 to 7 atoms): 158 to 461 s each on 16 vCPUs (AMD EPYC, Intel Xeon).", "r²SCAN bands of a free sheet with spin–orbit coupling in VASP, on 24×24 k-points, 2 runs (3 to 7 atoms): 163 to 1,059 s each on 16 vCPUs (Intel Xeon).", "r²SCAN+rVV10 search for the stack's spacing in VASP, on 2×2 k-points (76 atoms): 757 s on 60 vCPUs (AMD EPYC).", "r²SCAN+rVV10 relaxation of the stack in VASP, on 2×2 k-points (76 atoms): 1,822 s on 60 vCPUs (Intel Xeon).", "r²SCAN+rVV10 energy and dipole of the stack in VASP, on 2×2 k-points (76 atoms): 678 s on 60 vCPUs (Intel Xeon).", "r²SCAN+rVV10 energy and dipole of the stack's lower sheet in VASP, on 2×2 k-points (27 atoms): 319 s on 60 vCPUs (AMD EPYC).", "r²SCAN+rVV10 energy and dipole of the stack's upper sheet in VASP, on 2×2 k-points (49 atoms): 999 s on 60 vCPUs (AMD EPYC)."]}